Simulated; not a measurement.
{"material": "amorphous Sn₆₄In₃₆ oxide", "nominal_atomic_percent": {"In": 12.77, "O": 64.54, "Sn": 22.7}, "how_its_cells_were_made": "The learned potential PET-MAD-S 1.6 cooled 6 melts of about 100 atoms (starting temperature 3400 to 3800 K) at 74 to 250 K/ps, with its pressure corrected to DFT's, to 45% of their starting temperature, and then to 300 K in a few ps. VASP, in r²SCAN+rVV10 without spin, then relaxed each glass's atoms and volume at 0 K. Springs kept the hot anions from pairing. So fast a quench leaves more disorder than a real glass has, and the composition may really crystallise or unmix.", "cell": "Number 2 of 6. One cell's values scatter about the glass's.", "atoms_in_the_cell": {"In": 12, "O": 62, "Sn": 22}, "structure": {"method": "A learned potential's quench, last relaxed in r²SCAN+rVV10 by our DFT code.", "cubic_cell_side_angstrom": 10.668, "positions_angstrom": {"In": [[9.53, 6.99, 8.98], [2.22, 2.25, 0.62], [5.85, 7.36, 2.88], [3.93, 5.47, 7.73], [7.52, 4.83, 1.19], [6.31, 10.65, 5.94], [1.33, 3.17, 3.97], [6.47, 7.5, 6.24], [9.05, 3.32, 8.07], [3.94, 0.08, 8.0], [6.31, 6.88, 9.57], [5.23, 3.16, 2.69]], "O": [[2.4, 5.48, 1.72], [10.5, 1.94, 4.9], [4.92, 7.4, 4.72], [5.51, 5.14, 2.28], [3.99, 3.48, 8.63], [7.77, 10.43, 7.49], [1.53, 3.77, 10.04], [5.1, 7.17, 0.84], [4.15, 3.19, 0.72], [0.82, 9.47, 9.56], [1.95, 4.81, 7.2], [0.07, 4.73, 4.82], [2.41, 8.28, 0.74], [8.95, 8.89, 10.16], [2.46, 10.01, 6.49], [5.36, 1.14, 2.32], [10.5, 9.05, 2.1], [3.42, 3.14, 3.79], [2.84, 0.27, 1.16], [7.06, 2.87, 0.62], [6.09, 8.92, 9.91], [7.53, 8.93, 5.19], [9.74, 5.25, 7.74], [0.86, 3.24, 1.96], [7.78, 0.33, 0.61], [8.87, 1.42, 2.5], [5.96, 6.11, 7.68], [3.49, 9.21, 9.28], [4.49, 0.42, 4.78], [10.38, 6.51, 2.51], [1.8, 6.98, 5.1], [2.54, 8.99, 3.76], [8.36, 3.19, 6.08], [8.12, 6.48, 10.61], [5.61, 0.88, 9.53], [10.57, 9.56, 4.81], [6.96, 3.52, 8.23], [0.2, 2.4, 7.92], [0.26, 0.99, 0.32], [7.83, 6.52, 2.55], [3.11, 7.35, 7.36], [8.23, 7.8, 7.58], [4.88, 9.33, 2.27], [1.88, 0.93, 3.68], [0.45, 6.65, 10.33], [6.14, 2.92, 4.62], [4.63, 4.31, 6.13], [7.45, 8.91, 2.34], [2.28, 1.21, 9.03], [5.77, 4.94, 10.26], [9.47, 4.04, 0.33], [9.82, 7.19, 5.18], [10.44, 10.54, 7.08], [7.55, 0.66, 4.42], [2.31, 2.15, 6.24], [5.04, 9.16, 6.75], [7.37, 5.75, 5.27], [5.16, 1.48, 7.0], [8.47, 3.99, 3.15], [8.94, 1.43, 9.31], [0.5, 7.56, 7.71], [3.36, 6.24, 9.66]], "Sn": [[1.08, 0.44, 5.5], [4.06, 5.35, 0.71], [9.02, 2.04, 0.63], [7.12, 0.18, 2.49], [3.59, 0.03, 3.09], [5.63, 2.9, 9.71], [6.61, 4.18, 6.27], [1.14, 9.82, 0.82], [4.32, 8.99, 0.39], [9.18, 9.08, 6.32], [0.67, 4.98, 0.82], [8.64, 2.33, 4.31], [2.02, 7.73, 9.14], [0.21, 0.62, 8.88], [2.05, 3.08, 8.16], [7.41, 10.37, 9.44], [4.21, 2.39, 5.48], [8.88, 7.94, 1.31], [3.36, 8.36, 5.65], [9.03, 5.68, 4.05], [0.52, 5.96, 6.41], [0.69, 7.99, 3.75]]}}, "density": {"method": "The volume that VASP's r²SCAN+rVV10 gave after the learned potential's quench.", "known_error": "It was 4% from the measured density (root mean square) in 45 oxide glasses and dense films.", "g_per_cm3": 6.81}, "thermal_conductivity": {"method": "Calculated by the harmonic theory of Allen and Feldman, in r²SCAN+rVV10 without spin, by our plane-wave PAW DFT code. That relaxed the cell's atoms again at its volume, to 0.003 eV/Å, and found its force constants by perturbation theory, at 500 eV and Γ. They were interpolated to 4×4×4 wavevectors, with the long-ranged forces of the Born charges. A mode's diffusivity sums its couplings to the others by the heat flux, and we gave that sum's delta function a Gaussian's standard deviation of 1.1 meV, which is four spacings of the lower half of the modes. The modes have Bose–Einstein statistics, and the structure is frozen at every temperature. Anharmonicity, the long free paths of sound waves, any electrons' heat and a film's interfaces are left out.", "known_error": "It usually reads low, and it failed its check on films. For about 55 bulk oxide glasses at room temperature, it gave a median 0.8 of the measured value, and 0.65 to 1.1 for eight in ten. About a quarter of those were measured as diffusivities, which we multiplied by our own heat capacities. For 19 oxide and nitride films the median was 0.8 too, but that range was 0.5 to 1.6, and it predicted the changes between one laboratory's films no better than assuming none. In–Zn and In–Ga–Zn oxides read 0.45 to 0.75, and no oxide of Hf or Zr could be checked. Other temperatures are nearly unchecked, and the cold values can be much lower still, as Si₃N₄'s was at 100 K.", "at_300_k_w_per_m_k": 0.829, "along_x_y_and_z_at_300_k_w_per_m_k": [0.865, 0.817, 0.806], "by_temperature_w_per_m_k": {"100 K": 0.447, "150 K": 0.598, "200 K": 0.704, "250 K": 0.778, "300 K": 0.829, "400 K": 0.892, "500 K": 0.926, "600 K": 0.946}}, "dielectric_response": {"method": "Perturbation theory in r²SCAN+rVV10 by our DFT code, on a shifted 2×2×2 mesh, with the ions' part from the harmonic modes at Γ. One soft mode can dominate that part in a cell.", "known_error": "These weren't themselves checked against measurements. In 356 oxide cells both constants were a median 2% above those of a method in VASP, whose static constant erred by about 25% against measured oxides. That one was 1.6 to 1.8 times too high for five of nine films with much La or Zr, and only 0.4 to 0.6 of the four highest measured constants, those of Nb₂O₅, SrTa₂O₆, LaLuO₃ and a bismuth borate.", "electronic_dielectric_constant": 4.49, "static_dielectric_constant": 16.1, "mean_born_charges_e": {"In": 3.36, "O": -2.12, "Sn": 4.15}}, "notes_on_the_results": {"remarks": ["2 of the 6 melts showed Bragg peaks at first, and ended amorphous only when cooled again, faster."]}, "run_times": ["r²SCAN+rVV10 relaxation, perturbation theory with a field and Allen–Feldman sums in our DFT code (96 atoms): 582 s on 16 vCPUs (AMD EPYC)."]}